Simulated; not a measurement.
{"formula": "SnO", "space_group": "P4/nmm", "property": "relaxed structure and ground state", "method": {"name": "r²SCAN+D3", "program": "dft", "in_general": "The crystal is relaxed with density functional theory in a plane-wave PAW code, using r²SCAN+D3, with spin. That is r²SCAN, a meta-GGA functional, with the D3(BJ) correction for dispersion forces. DFT starts from a learned potential's guess (PET-MAD or PET-OMat) where that lies near the starting structure, and from the starting structure too where the guess goes far. A few collinear magnetic orders are tried wherever a moment survives, and the relaxation keeps the starting symmetry unless such an order lowers it. All this is at 0 K, for perfectly ordered crystals, without zero-point energy, spin–orbit coupling or a Hubbard U. D3 adds an attraction between pairs of atoms, whose strength goes by their elements and their numbers of neighbours. It is used with Becke–Johnson damping and without its three-body term. D4 has one, but its pair terms differ too, since they depend on charges and have other fitted numbers. In the binding between layers, chains or molecules, that difference outweighed the triples in about half of 38 crystals that we compared. For some elements the pairs' strength can change abruptly with the number of neighbours, which put steps of up to 75 meV per atom in the energies of their measured crystals as we scaled the cells. Such steps turned up with Cr, Mn, Fe, Co, Ni, Ge, Mo, Tc, Ru, Pd, In, Sn, W, Re, Tl and Pb, though seldom with some of them."}, "notes": ["The dispersion term of r²SCAN+D3 can change abruptly with an atom's number of neighbours. As we scaled measured crystals' cells, this put steps of up to 6 meV per atom in the energies of some with Sn. We didn't check this crystal or its elements' references for such a step. One could make its cell and energy wrong."], "values": {"volume_Å3_per_atom": 17.24, "density_g_per_cm3": 6.49, "formation_energy_eV_per_atom": -1.4, "band_gap_eV": 0.09, "least_direct_gap_eV": 2.26, "magnetic_order": "none"}, "structure": {"origin_choice": 2, "cell": {"a": 3.795, "c": 4.787}, "sites": [["Sn", "2c", 0.25, 0.25, 0.2393], ["O", "2a", 0.75, 0.25, 0]], "relaxed_in": "r²SCAN+D3", "starting_structure": "a measured one from the Crystallography Open Database", "before_relaxation": {"space_group": "P4/nmm", "origin_choice": 2, "cell": {"a": 3.799, "c": 4.841}, "sites": [["Sn", "2c", 0.25, 0.25, 0.2369], ["O", "2a", 0.75, 0.25, 0]]}}, "measured": ["Measured at an unlisted temperature: a = 3.799 Å and c = 4.841 Å (Izumi, Journal of Solid State Chemistry, 1981; COD 1100021). The relaxed volume is 1.3% smaller. In the measured cell, the relaxed fractional coordinates put every atom within 0.02 Å of its measured place."], "notes_on_the_results": {"notes": ["Relaxed SnO: space group P4/nmm, 4 atoms in the primitive cell, 17.24 Å³ per atom, 6.49 g/cm³", "Neighbours: Sn has 4 O at 2.22 Å [SnO₄, all to one side, with angles of 75 and 118°]. O has 4 Sn at 2.22 Å. The shortest Sn–Sn distance is 3.53 Å.", "The strongest bonds, judged by their lengths, form layers, and the shortest contact between those is Sn–Sn at 3.67 Å.", "Formation energy: −1.400 eV per atom, from grey Sn (space group Fd-3m) and O₂ molecules.", "Magnetism: no moments survive from a start with parallel spins.", "Band gap (r²SCAN+D3): 0.09 eV, indirect, from Γ to M. The least direct gap is 2.26 eV, at M."]}, "run_times": {"this_calculation": ["r²SCAN+D3 single point, 3 runs (4 atoms): from 3 s (192 k-points, spin-polarised, light settings) to 6 s (108 k-points, spin-polarised) on 4 vCPUs (AMD EPYC), summing to 12 s.", "r²SCAN+D3 relaxation, 3 runs (4 atoms): from 5 s (588 k-points, 2 steps) to 8 s (588 k-points, 5 steps) on 4 vCPUs (AMD EPYC), summing to 21 s.", "r²SCAN+D3 single point with band energies, 2 runs (4 atoms, 320 k-points): 3 s (bands at 6 k-points) and 6 s (bands at 175 k-points) on 4 vCPUs (AMD EPYC).", "s-dftd3, D3 dispersion energies at several volumes (4 atoms): 2 s on 4 vCPUs (AMD EPYC).", "Together these used 2.9 vCPU-minutes."]}}